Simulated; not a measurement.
{"material": "amorphous Sb₅₅Ge₁₃Te₃₂", "family": "selector and phase-change alloys", "design": {"base": "Sb", "second": "Te", "second_percent": 32, "third": "Ge", "third_percent": 13, "fourth": null, "fourth_percent": 0}, "nominal_atomic_percent": {"Ge": 13.0, "Sb": 55.0, "Te": 32.0}, "method": "One cell of this glass, which learned potentials quenched from the melt and DFT then relaxed. One cell's values scatter about the glass's. The melts were cooled under a load, which was chosen to bring six trial glasses near their measured densities. So fast a quench leaves more disorder than a real glass has, and the composition may really crystallise or unmix. VASP then calculated the cells in r²SCAN+rVV10 at one k-point, without spin. A cell counts as relaxed if no force is over 0.15 eV/Å. A learned potential proposes how the ions follow a strain or a field, and directions in which it slides are pinned. That can leave one cell's modulus a fifth too high. The moduli are Voigt's averages, an upper bound. Neighbours are counted within 0.4 Å of the sum of their covalent radii but not across four-membered rings, and their means are over the atoms. The mean bond length averages each kind of bond's median. The formation energy is from the elements' crystals and molecules, whose runs had their own cutoff and k-meshes, with no correction. The electrons' responses are plain r²SCAN's. The spectrum is of independent electrons on a finer mesh, with the empty bands raised by HSE06's shift. Tauc's line is fitted where α is 100,000 to 400,000 per cm. The index is at 1550 nm, from that spectrum alone. The index leaves out the defects' absorption, below the Tauc gap or under 0.25 eV in r²SCAN. A nearly gapless cell's index can be a fifth from the others'.", "check_against_measurements": {"summary": "Against measurements on chalcogenide films and glasses, this method's mean error, and its root-mean-square error in a change, were: density 3% low and 4% (32 cases, and 1 with no value); Young's modulus 14% low and 20% (32 cases); index 7% high and 11% (18 cases); dielectric constant κ 4% high and 24% (8 cases, and 2 with no value); Tauc gap 22% low and 29% (27 cases). Over amorphous materials of all sorts, they were 1% high and 2% for 50 bond lengths, and 1% high and 13% for 53 coordination numbers. Between like materials the Tauc gap did no better than predicting no change. There were too few cases to judge dielectric constant κ. No formation energy or thermal conductivity was compared.", "properties": {"density": {"bar": "met", "least_change_taken_as_resolved": "10%"}, "Young's modulus": {"bar": "missed, with an error in a change of 20%, against a bar of 13% and 44% for predicting no change", "least_change_taken_as_resolved": "22%"}, "refractive index": {"bar": "missed, with an error in a change of 11%, against a bar of 3.5% and 22% for predicting no change", "least_change_taken_as_resolved": "13%"}, "mean bond length": {"bar": "missed, with an error in a change of 2.7% among films, against a bar of 2% and 22% for predicting no change", "least_change_taken_as_resolved": "4%"}, "mean coordination number": {"bar": "missed, with an error in a change of 13% (15% among films), against a bar of 10% and 69% for predicting no change", "least_change_taken_as_resolved": "17%"}}, "failed": {"Tauc gap, between like materials": "an error in a change of 29%, against a bar of 9% and 24% for predicting no change"}}, "atoms_in_the_cell": {"Ge": 13, "Sb": 54, "Te": 31}, "density_g_per_cm3": 5.989, "youngs_modulus_gpa": 29.459, "mean_coordination": 3.02, "mean_bond_length_angstrom": 2.839, "formation_energy_ev_per_atom": 0.079, "bulk_modulus_gpa": 22.985, "shear_modulus_gpa": 11.45, "failures": [], "structure_from_the_learned_potential": {"cubic_cell_side_angstrom": 14.563, "positions_angstrom": {"Ge": [[0.749, 10.624, 11.687], [14.045, 2.505, 0.403], [12.252, 9.913, 0.418], [9.467, 10.008, 5.704], [7.24, 7.179, 4.514], [13.319, 3.338, 2.633], [5.343, 10.184, 5.071], [11.238, 12.249, 11.694], [10.492, 11.04, 13.692], [14.523, 9.732, 13.994], [13.951, 13.377, 2.153], [12.705, 0.625, 14.032], [5.613, 8.989, 1.457]], "Sb": [[2.917, 13.15, 5.964], [4.706, 4.942, 5.573], [6.599, 12.264, 10.75], [13.667, 8.821, 6.398], [8.673, 0.26, 12.656], [8.2, 5.473, 0.412], [7.725, 10.548, 2.08], [4.523, 2.551, 7.311], [1.744, 8.425, 5.004], [13.5, 2.663, 9.198], [10.981, 5.989, 4.854], [1.483, 3.716, 13.77], [6.052, 12.351, 3.762], [10.951, 3.169, 10.478], [0.324, 5.338, 3.458], [12.091, 0.358, 8.055], [4.064, 7.841, 8.415], [1.445, 8.764, 9.835], [10.51, 5.368, 8.639], [1.443, 2.143, 5.839], [2.574, 0.482, 9.827], [2.274, 14.134, 13.609], [1.531, 9.324, 1.529], [8.981, 12.961, 0.261], [10.112, 6.541, 12.955], [9.3, 8.553, 3.475], [8.852, 9.004, 10.286], [13.767, 1.222, 4.201], [3.806, 10.1, 14.377], [6.737, 11.54, 13.508], [0.46, 5.281, 11.504], [3.18, 10.314, 6.629], [4.561, 5.72, 10.517], [13.655, 7.152, 9.372], [0.47, 10.89, 8.016], [13.025, 7.493, 3.507], [11.419, 1.936, 5.734], [7.305, 13.461, 6.282], [8.582, 9.318, 13.2], [14.132, 7.056, 13.828], [11.353, 0.348, 11.763], [11.752, 7.331, 0.887], [1.672, 6.031, 0.993], [9.185, 2.187, 0.155], [8.812, 3.33, 7.21], [4.546, 3.476, 13.445], [3.91, 12.706, 1.016], [7.153, 10.13, 7.033], [10.976, 12.115, 6.42], [3.504, 0.811, 4.109], [4.779, 7.921, 3.761], [13.461, 11.392, 5.104], [5.842, 3.716, 1.587], [0.846, 14.406, 7.538]], "Te": [[0.271, 1.276, 11.359], [5.896, 9.504, 10.491], [9.888, 14.013, 4.646], [7.455, 4.599, 4.309], [8.383, 6.142, 10.591], [2.523, 4.023, 9.597], [9.353, 12.043, 9.812], [7.071, 1.16, 1.761], [4.79, 0.811, 12.675], [6.263, 1.422, 5.315], [7.415, 3.763, 12.844], [2.627, 7.069, 12.238], [11.856, 4.232, 13.013], [13.483, 11.963, 10.263], [13.999, 12.89, 14.012], [2.811, 12.349, 11.207], [11.89, 11.227, 2.645], [2.106, 6.271, 6.855], [1.765, 11.94, 2.791], [1.386, 1.052, 1.598], [4.807, 13.281, 8.037], [3.485, 3.789, 3.265], [12.809, 4.574, 6.6], [12.017, 8.449, 11.25], [10.788, 3.94, 2.857], [10.7, 8.505, 7.402], [6.536, 3.534, 9.039], [5.961, 7.056, 14.271], [6.964, 7.273, 7.185], [9.313, 0.927, 8.735], [11.235, 0.38, 1.575]]}}, "structure_relaxed_by_dft": {"cubic_cell_side_angstrom": 14.707, "positions_angstrom": {"Ge": [[0.697, 10.757, 11.78], [14.245, 2.491, 0.321], [12.337, 9.97, 0.42], [9.597, 9.99, 5.876], [7.189, 7.37, 4.534], [13.521, 3.293, 2.614], [5.33, 10.303, 5.294], [11.29, 12.272, 11.765], [10.563, 11.063, 13.803], [14.626, 9.788, 14.154], [14.243, 13.574, 2.152], [12.878, 0.615, 14.026], [5.599, 9.111, 1.63]], "Sb": [[3.046, 13.361, 6.222], [4.82, 4.762, 5.429], [6.544, 12.272, 10.947], [13.688, 8.894, 6.415], [8.823, 0.221, 12.736], [8.163, 5.496, 0.407], [7.713, 10.737, 2.197], [4.737, 2.155, 6.82], [1.744, 8.797, 5.323], [13.59, 2.676, 9.299], [11.096, 6.047, 4.81], [1.588, 3.843, 13.96], [6.042, 12.436, 3.888], [11.135, 3.205, 10.766], [0.417, 5.298, 3.474], [12.029, 0.497, 8.1], [4.129, 7.885, 8.468], [1.432, 8.947, 9.858], [10.629, 5.489, 8.997], [1.19, 2.201, 5.942], [2.63, 0.485, 9.867], [2.344, 14.255, 13.657], [1.545, 9.53, 1.58], [9.123, 13.061, 0.227], [10.153, 6.723, 13.18], [9.345, 8.74, 3.511], [8.938, 9.086, 10.49], [13.777, 1.174, 4.303], [3.865, 10.206, 14.589], [6.758, 11.697, 13.757], [0.613, 5.318, 11.534], [3.312, 10.605, 7.047], [4.632, 5.766, 10.535], [13.92, 7.202, 9.423], [0.213, 11.004, 8.026], [13.274, 7.487, 3.534], [11.445, 2.06, 5.707], [7.594, 13.568, 6.201], [8.564, 9.375, 13.449], [14.266, 7.084, 14.018], [11.484, 0.265, 11.746], [11.885, 7.363, 0.958], [1.747, 6.143, 1.022], [9.272, 2.145, 0.117], [8.866, 3.631, 7.475], [4.536, 3.446, 13.492], [4.03, 12.876, 0.951], [7.254, 10.161, 7.18], [11.159, 12.106, 6.428], [3.308, 0.963, 4.372], [4.654, 8.079, 3.911], [13.553, 11.432, 4.974], [5.91, 3.526, 1.43], [0.839, 14.509, 7.634]], "Te": [[0.313, 1.32, 11.407], [5.925, 9.496, 10.713], [10.058, 13.947, 4.581], [7.448, 4.81, 4.122], [8.42, 6.24, 10.848], [2.586, 4.069, 9.647], [9.334, 12.194, 9.955], [7.098, 0.972, 1.608], [4.887, 0.785, 12.723], [7.094, 1.499, 5.415], [7.509, 3.77, 12.938], [2.644, 7.196, 12.277], [11.787, 4.264, 13.329], [13.635, 12.202, 10.294], [14.174, 13.006, 14.137], [2.825, 12.473, 11.209], [11.9, 11.315, 2.613], [2.117, 6.429, 6.933], [1.886, 12.112, 2.828], [1.398, 1.002, 1.523], [5.082, 13.64, 8.165], [3.539, 3.684, 3.111], [12.743, 4.611, 6.688], [12.191, 8.377, 11.368], [10.982, 4.022, 2.82], [10.783, 8.48, 7.659], [6.448, 3.686, 8.946], [5.902, 7.134, 14.593], [7.044, 7.351, 7.232], [9.334, 1.129, 8.878], [11.406, 0.382, 1.47]]}}, "run_times": ["melt and quench on a learned NEP in LAMMPS, and an anneal on PET-MAD-S 1.6, 6 runs (98 to 102 atoms): 704 to 917 s each on 4 vCPUs (Intel Xeon).", "r²SCAN+rVV10 relaxation in VASP, 6 runs (98 to 102 atoms): 1,059 to 2,890 s each on 16 vCPUs (AMD EPYC, Intel Xeon).", "r²SCAN response to a field in VASP, with no result, 3 runs: 97 to 13,201 s each on 16 vCPUs (AMD EPYC).", "r²SCAN+rVV10 elastic constants in VASP, 6 runs (98 to 102 atoms): 970 to 1,666 s each on 16 vCPUs (AMD EPYC, Intel Xeon).", "HSE06 levels in VASP, 4 runs (98 to 102 atoms): 93 to 303 s each on 16 vCPUs (AMD EPYC, Intel Xeon).", "r²SCAN optical spectrum in VASP, 4 runs (98 to 102 atoms): 557 to 725 s each on 16 vCPUs (AMD EPYC, Intel Xeon).", "r²SCAN response to a field in VASP (102 atoms): 8,671 s on 16 vCPUs (AMD EPYC)."]}